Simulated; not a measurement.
{"material": "amorphous Mg₂Nb₂O₇ on 4H-SiC", "family": "amorphous insulators on GaN and silicon carbide", "design": {"channel": "4H-SiC", "host": "Mg", "guest": "Nb", "share": 0.5, "nitrogen": 0}, "what": "one periodic stack of amorphous Mg₂Nb₂O₇ and 4H-SiC(0001), with two interfaces", "formula": "Mg18Nb18C120H24O75Si120", "method": "Quenched from the melt with the learned potential PET-MAD, and partly relaxed in r²SCAN with the channel's inner planes held. The barriers use this stack's line-up, HSE06 edges for the channel, and dielectric-dependent PBE0 edges for the vibrating glass. The channel is two mirrored halves, whose backs are capped with hydrogen and face each other across a gap.", "check_against_measurements": {"summary": "Barriers for holes were compared with 18 photoemission values from three groups, mostly of simple oxides on GaN. A change of insulator within one group's values was 0.63 eV off, against 1.03 eV for predicting no change, but among the metal oxides alone it was hardly better than predicting no change. Barriers for electrons failed the same check (1.6 eV off, no better than no change), and oxynitrides, the interface's own dipole and the other properties are unchecked.", "properties": {"barrier for holes": {"bar": "missed, with an error in a change of 0.63 eV, where 0.5 was allowed and predicting no change gives 1.03", "least_change_taken_as_resolved": "0.65 eV"}}, "failed": {"barrier for electrons": "an error in a change of 1.63 eV, against a bar of 0.50 and 1.60 for predicting no change"}}, "known_limit": "Against 12 measured cases on GaN and SiC, ten of this method's conduction edges were within about 0.8 eV, as often high as low. MgO's was about 3 eV too low, and that of an oxide of Al and Ti 1.5 eV too high. So a change in the barrier for electrons between insulators was no better than predicting none.", "caveats": ["By our own rule, a cell is partly crystallised if its cations' strongest Bragg peak is over half a perfect crystal's. Glassy ones have 0.15 to 0.4 of it, and some lie between.", "The hybrid's gaps of these glasses can miss those of real films by about 2 eV either way. Silica's is 9.9 eV against a measured 8.9 (Afanas'ev and Stesmans, 2000), and MgO's barriers on GaN are 2.3 eV for holes and 0.1 for electrons, against a measured 1.2 and 2.8 (Supardan and colleagues, 2019)."], "quench_ps": 13.8, "partly_crystallised": false, "strongest_bragg_peak_of_the_cations": 0.2, "barriers_ev": {"electrons": 0.311, "holes": 2.232}, "r2scan_gap_at_one_k_point_ev": 1.534, "largest_force_left_ev_angstrom": 0.054, "structure_from_learned_potential": {"lattice_angstrom": [[9.228, 5.328, 0.0], [-9.228, 5.328, 0.0], [0.0, 0.0, 45.983]], "sites_fractional": [["Si", 0.9993, 0.5002, 0.5951], ["Si", 0.1683, 0.8347, 0.5961], ["Si", 0.0021, 0.0031, 0.5982], ["Si", 0.1684, 0.3333, 0.5967], ["Si", 0.3339, 0.6713, 0.5963], ["Si", 0.3365, 0.17, 0.5958], ["Si", 0.5051, 0.5045, 0.5959], ["Si", 0.6691, 0.8375, 0.5983], ["Si", 0.5002, 0.0053, 0.596], ["Si", 0.6685, 0.3381, 0.5948], ["Si", 0.8343, 0.6685, 0.5945], ["Si", 0.8359, 0.1715, 0.5959], ["C", 0.1669, 0.6676, 0.5823], ["C", 0.3334, 0.0018, 0.582], ["C", 0.169, 0.1682, 0.5827], ["C", 0.336, 0.5036, 0.5836], ["C", 0.5021, 0.8374, 0.5836], ["C", 0.5022, 0.3374, 0.5819], ["C", 0.6684, 0.6718, 0.5824], ["C", 0.8339, 0.0025, 0.5834], ["C", 0.6681, 0.1702, 0.5825], ["C", 0.8343, 0.5021, 0.5813], ["C", 0.0019, 0.8359, 0.5833], ["C", 0.0029, 0.3352, 0.582], ["Si", 0.1667, 0.6667, 0.5413], ["Si", 0.333, 0.0002, 0.5412], ["Si", 0.1667, 0.1667, 0.5417], ["Si", 0.3336, 0.5005, 0.5418], ["Si", 0.5007, 0.8342, 0.5418], ["Si", 0.5001, 0.334, 0.541], ["Si", 0.6668, 0.668, 0.5413], ["Si", 0.8332, 0.0002, 0.542], ["Si", 0.6668, 0.167, 0.5413], ["Si", 0.8334, 0.5002, 0.5407], ["Si", 0.0006, 0.8343, 0.5417], ["Si", 0.0006, 0.3333, 0.5412], ["C", 0.1667, 0.5, 0.5276], ["C", 0.3333, 0.8333, 0.5276], ["C", 0.1667, 1.0, 0.5276], ["C", 0.3333, 0.3333, 0.5276], ["C", 0.5, 0.6667, 0.5276], ["C", 0.5, 0.1667, 0.5276], ["C", 0.6667, 0.5, 0.5276], ["C", 0.8333, 0.8333, 0.5276], ["C", 0.6667, 1.0, 0.5276], ["C", 0.8333, 0.3333, 0.5276], ["C", 0.0, 0.6667, 0.5276], ["C", 0.0, 0.1667, 0.5276], ["Si", 0.1667, 0.5, 0.4865], ["Si", 0.3333, 0.8333, 0.4865], ["Si", 0.1667, 1.0, 0.4865], ["Si", 0.3333, 0.3333, 0.4865], ["Si", 0.5, 0.6667, 0.4865], ["Si", 0.5, 0.1667, 0.4865], ["Si", 0.6667, 0.5, 0.4865], ["Si", 0.8333, 0.8333, 0.4865], ["Si", 0.6667, 1.0, 0.4865], ["Si", 0.8333, 0.3333, 0.4865], ["Si", 0.0, 0.6667, 0.4865], ["Si", 0.0, 0.1667, 0.4865], ["C", 0.1667, 0.6667, 0.4727], ["C", 0.3333, 0.0, 0.4727], ["C", 0.1667, 0.1667, 0.4727], ["C", 0.3333, 0.5, 0.4727], ["C", 0.5, 0.8333, 0.4727], ["C", 0.5, 0.3333, 0.4727], ["C", 0.6667, 0.6667, 0.4727], ["C", 0.8333, 0.0, 0.4727], ["C", 0.6667, 0.1667, 0.4727], ["C", 0.8333, 0.5, 0.4727], ["C", 0.0, 0.8333, 0.4727], ["C", 0.0, 0.3333, 0.4727], ["Si", 0.1667, 0.6667, 0.4317], ["Si", 0.3333, 0.0, 0.4317], ["Si", 0.1667, 0.1667, 0.4317], ["Si", 0.3333, 0.5, 0.4317], ["Si", 0.5, 0.8333, 0.4317], ["Si", 0.5, 0.3333, 0.4317], ["Si", 0.6667, 0.6667, 0.4317], ["Si", 0.8333, 0.0, 0.4317], ["Si", 0.6667, 0.1667, 0.4317], ["Si", 0.8333, 0.5, 0.4317], ["Si", 0.0, 0.8333, 0.4317], ["Si", 0.0, 0.3333, 0.4317], ["C", 1.0, 0.5, 0.4181], ["C", 0.1667, 0.8333, 0.4181], ["C", 0.0, 0.0, 0.4181], ["C", 0.1667, 0.3333, 0.4181], ["C", 0.3333, 0.6667, 0.4181], ["C", 0.3333, 0.1667, 0.4181], ["C", 0.5, 0.5, 0.4181], ["C", 0.6667, 0.8333, 0.4181], ["C", 0.5, 1.0, 0.4181], ["C", 0.6667, 0.3333, 0.4181], ["C", 0.8333, 0.6667, 0.4181], ["C", 0.8333, 0.1667, 0.4181], ["Si", 1.0, 0.5, 0.3769], ["Si", 0.1667, 0.8333, 0.3769], ["Si", 0.0, 0.0, 0.3769], ["Si", 0.1667, 0.3333, 0.3769], ["Si", 0.3333, 0.6667, 0.3769], ["Si", 0.3333, 0.1667, 0.3769], ["Si", 0.5, 0.5, 0.3769], ["Si", 0.6667, 0.8333, 0.3769], ["Si", 0.5, 1.0, 0.3769], ["Si", 0.6667, 0.3333, 0.3769], ["Si", 0.8333, 0.6667, 0.3769], ["Si", 0.8333, 0.1667, 0.3769], ["C", 0.1667, 0.6667, 0.3632], ["C", 0.3333, 0.0, 0.3632], ["C", 0.1667, 0.1667, 0.3632], ["C", 0.3333, 0.5, 0.3632], ["C", 0.5, 0.8333, 0.3632], ["C", 0.5, 0.3333, 0.3632], ["C", 0.6667, 0.6667, 0.3632], ["C", 0.8333, 0.0, 0.3632], ["C", 0.6667, 0.1667, 0.3632], ["C", 0.8333, 0.5, 0.3632], ["C", 0.0, 0.8333, 0.3632], ["C", 0.0, 0.3333, 0.3632], ["H", 0.1667, 0.6667, 0.34], ["H", 0.3333, 0.0, 0.34], ["H", 0.1667, 0.1667, 0.34], ["H", 0.3333, 0.5, 0.34], ["H", 0.5, 0.8333, 0.34], ["H", 0.5, 0.3333, 0.34], ["H", 0.6667, 0.6667, 0.34], ["H", 0.8333, 0.0, 0.34], ["H", 0.6667, 0.1667, 0.34], ["H", 0.8333, 0.5, 0.34], ["H", 0.0, 0.8333, 0.34], ["H", 0.0, 0.3333, 0.34], ["Si", 0.0005, 0.498, 0.9993], ["Si", 0.1681, 0.8349, 0.0024], ["Si", 0.0011, 0.0033, 0.001], ["Si", 0.1636, 0.3304, 0.9977], ["Si", 0.3351, 0.6715, 0.9995], ["Si", 0.3291, 0.1677, 0.9993], ["Si", 0.5028, 0.501, 0.9999], ["Si", 0.666, 0.8341, 0.9994], ["Si", 0.5002, 0.004, 0.0001], ["Si", 0.6668, 0.3366, 0.9999], ["Si", 0.833, 0.667, 0.001], ["Si", 0.8306, 0.1679, 0.9995], ["C", 0.167, 0.666, 0.0138], ["C", 0.3341, 0.0031, 0.0139], ["C", 0.1665, 0.1691, 0.0143], ["C", 0.3329, 0.5013, 0.0113], ["C", 0.5004, 0.8363, 0.0134], ["C", 0.4983, 0.3329, 0.0134], ["C", 0.667, 0.6684, 0.0139], ["C", 0.8318, 0.0011, 0.0135], ["C", 0.6657, 0.1688, 0.0134], ["C", 0.8347, 0.5008, 0.0139], ["C", 0.0001, 0.8345, 0.0139], ["C", 0.9993, 0.3324, 0.0131], ["Si", 0.1667, 0.666, 0.0549], ["Si", 0.3338, 0.0011, 0.0549], ["Si", 0.1668, 0.1676, 0.0548], ["Si", 0.3329, 0.5, 0.0538], ["Si", 0.5001, 0.8338, 0.0546], ["Si", 0.4995, 0.3331, 0.0545], ["Si", 0.6666, 0.667, 0.0548], ["Si", 0.833, 0.0004, 0.0545], ["Si", 0.6666, 0.1671, 0.0546], ["Si", 0.8336, 0.4998, 0.0547], ["Si", 0.9998, 0.8335, 0.055], ["Si", 0.9999, 0.3329, 0.0543], ["C", 0.1667, 0.5, 0.0683], ["C", 0.3333, 0.8333, 0.0683], ["C", 0.1667, 1.0, 0.0683], ["C", 0.3333, 0.3333, 0.0683], ["C", 0.5, 0.6667, 0.0683], ["C", 0.5, 0.1667, 0.0683], ["C", 0.6667, 0.5, 0.0683], ["C", 0.8333, 0.8333, 0.0683], ["C", 0.6667, 1.0, 0.0683], ["C", 0.8333, 0.3333, 0.0683], ["C", 0.0, 0.6667, 0.0683], ["C", 0.0, 0.1667, 0.0683], ["Si", 0.1667, 0.5, 0.1095], ["Si", 0.3333, 0.8333, 0.1095], ["Si", 0.1667, 1.0, 0.1095], ["Si", 0.3333, 0.3333, 0.1095], ["Si", 0.5, 0.6667, 0.1095], ["Si", 0.5, 0.1667, 0.1095], ["Si", 0.6667, 0.5, 0.1095], ["Si", 0.8333, 0.8333, 0.1095], ["Si", 0.6667, 1.0, 0.1095], ["Si", 0.8333, 0.3333, 0.1095], ["Si", 0.0, 0.6667, 0.1095], ["Si", 0.0, 0.1667, 0.1095], ["C", 0.1667, 0.6667, 0.1232], ["C", 0.3333, 0.0, 0.1232], ["C", 0.1667, 0.1667, 0.1232], ["C", 0.3333, 0.5, 0.1232], ["C", 0.5, 0.8333, 0.1232], ["C", 0.5, 0.3333, 0.1232], ["C", 0.6667, 0.6667, 0.1232], ["C", 0.8333, 0.0, 0.1232], ["C", 0.6667, 0.1667, 0.1232], ["C", 0.8333, 0.5, 0.1232], ["C", 0.0, 0.8333, 0.1232], ["C", 0.0, 0.3333, 0.1232], ["Si", 0.1667, 0.6667, 0.1643], ["Si", 0.3333, 0.0, 0.1643], ["Si", 0.1667, 0.1667, 0.1643], ["Si", 0.3333, 0.5, 0.1643], ["Si", 0.5, 0.8333, 0.1643], ["Si", 0.5, 0.3333, 0.1643], ["Si", 0.6667, 0.6667, 0.1643], ["Si", 0.8333, 0.0, 0.1643], ["Si", 0.6667, 0.1667, 0.1643], ["Si", 0.8333, 0.5, 0.1643], ["Si", 0.0, 0.8333, 0.1643], ["Si", 0.0, 0.3333, 0.1643], ["C", 1.0, 0.5, 0.1778], ["C", 0.1667, 0.8333, 0.1778], ["C", 0.0, 0.0, 0.1778], ["C", 0.1667, 0.3333, 0.1778], ["C", 0.3333, 0.6667, 0.1778], ["C", 0.3333, 0.1667, 0.1778], ["C", 0.5, 0.5, 0.1778], ["C", 0.6667, 0.8333, 0.1778], ["C", 0.5, 1.0, 0.1778], ["C", 0.6667, 0.3333, 0.1778], ["C", 0.8333, 0.6667, 0.1778], ["C", 0.8333, 0.1667, 0.1778], ["Si", 1.0, 0.5, 0.219], ["Si", 0.1667, 0.8333, 0.219], ["Si", 0.0, 0.0, 0.219], ["Si", 0.1667, 0.3333, 0.219], ["Si", 0.3333, 0.6667, 0.219], ["Si", 0.3333, 0.1667, 0.219], ["Si", 0.5, 0.5, 0.219], ["Si", 0.6667, 0.8333, 0.219], ["Si", 0.5, 1.0, 0.219], ["Si", 0.6667, 0.3333, 0.219], ["Si", 0.8333, 0.6667, 0.219], ["Si", 0.8333, 0.1667, 0.219], ["C", 0.1667, 0.6667, 0.2327], ["C", 0.3333, 0.0, 0.2327], ["C", 0.1667, 0.1667, 0.2327], ["C", 0.3333, 0.5, 0.2327], ["C", 0.5, 0.8333, 0.2327], ["C", 0.5, 0.3333, 0.2327], ["C", 0.6667, 0.6667, 0.2327], ["C", 0.8333, 0.0, 0.2327], ["C", 0.6667, 0.1667, 0.2327], ["C", 0.8333, 0.5, 0.2327], ["C", 0.0, 0.8333, 0.2327], ["C", 0.0, 0.3333, 0.2327], ["H", 0.1667, 0.6667, 0.256], ["H", 0.3333, 0.0, 0.256], ["H", 0.1667, 0.1667, 0.256], ["H", 0.3333, 0.5, 0.256], ["H", 0.5, 0.8333, 0.256], ["H", 0.5, 0.3333, 0.256], ["H", 0.6667, 0.6667, 0.256], ["H", 0.8333, 0.0, 0.256], ["H", 0.6667, 0.1667, 0.256], ["H", 0.8333, 0.5, 0.256], ["H", 0.0, 0.8333, 0.256], ["H", 0.0, 0.3333, 0.256], ["Nb", 0.6728, 0.5194, 0.9371], ["Nb", 0.385, 0.8981, 0.8785], ["O", 0.6704, 0.3448, 0.6311], ["O", 0.2151, 0.2862, 0.7198], ["Nb", 0.3293, 0.8442, 0.9401], ["O", 0.5152, 0.5098, 0.6321], ["O", 0.521, 0.3511, 0.6787], ["O", 0.0323, 0.8282, 0.81], ["Mg", 0.6335, 0.1952, 0.9351], ["Nb", 0.491, 0.1689, 0.6598], ["Nb", 0.3361, 0.8332, 0.7885], ["O", 0.8589, 0.5738, 0.9152], ["O", 0.0125, 0.3395, 0.6784], ["Mg", 0.9128, 0.2834, 0.8315], ["Mg", 0.0718, 0.5064, 0.7672], ["O", 0.0022, 0.0092, 0.9658], ["O", 0.8222, 0.4929, 0.6772], ["O", 0.1, 0.9622, 0.9171], ["Nb", 0.934, 0.9151, 0.7797], ["O", 0.8397, 0.0364, 0.6852], ["O", 0.6213, 0.8105, 0.7175], ["O", 0.6673, 0.8385, 0.9641], ["O", 0.6839, 0.5753, 0.8085], ["O", 0.4777, 0.8198, 0.807], ["Mg", 0.4249, 0.4007, 0.7111], ["O", 0.878, 0.1365, 0.8581], ["O", 0.4962, 0.8601, 0.6777], ["O", 0.3054, 0.2635, 0.9047], ["O", 0.5345, 0.9942, 0.8548], ["O", 0.4905, 0.0071, 0.9636], ["O", 0.423, 0.7837, 0.9062], ["O", 0.6755, 0.2027, 0.6753], ["Mg", 0.0434, 0.8047, 0.8869], ["O", 0.8459, 0.1914, 0.6317], ["O", 0.1493, 0.314, 0.9624], ["O", 0.5807, 0.4988, 0.7412], ["O", 0.4916, 0.0149, 0.6316], ["O", 0.8596, 0.4777, 0.7654], ["O", 0.6125, 0.3018, 0.7856], ["Mg", 0.7103, 0.6997, 0.727], ["O", 0.8827, 0.6431, 0.8623], ["Nb", 0.1621, 0.4207, 0.7134], ["Mg", 0.5374, 0.1715, 0.8244], ["Mg", 0.0324, 0.656, 0.8314], ["O", 0.362, 0.178, 0.6311], ["O", 0.8198, 0.1665, 0.9636], ["O", 0.3616, 0.1576, 0.8503], ["Nb", 0.4583, 0.3127, 0.8781], ["O", 0.9867, 0.3372, 0.7351], ["O", 0.157, 0.6623, 0.7972], ["O", 0.959, 0.0142, 0.7465], ["Nb", 0.7771, 0.2596, 0.7758], ["O", 0.6494, 0.323, 0.8588], ["O", 0.9628, 0.4569, 0.8539], ["Mg", 0.577, 0.7606, 0.9258], ["O", 0.1145, 0.0935, 0.8028], ["O", 0.7116, 0.1555, 0.8125], ["O", 0.007, 0.4976, 0.9638], ["Mg", 0.7011, 0.6433, 0.8486], ["O", 0.3397, 0.0033, 0.8062], ["Mg", 0.8778, 0.1204, 0.7266], ["Nb", 0.8599, 0.3482, 0.6596], ["O", 0.9801, 0.4871, 0.6304], ["O", 0.1697, 0.7561, 0.9147], ["O", 0.0047, 0.1566, 0.9171], ["O", 0.3757, 0.8598, 0.7504], ["O", 0.7994, 0.933, 0.7982], ["O", 0.0019, 0.0109, 0.6327], ["Nb", 0.161, 0.1369, 0.9336], ["O", 0.6281, 0.622, 0.9128], ["O", 0.1724, 0.3334, 0.6322], ["O", 0.748, 0.9307, 0.9091], ["O", 0.8155, 0.6494, 0.63], ["O", 0.3315, 0.6748, 0.6324], ["Nb", 0.8217, 0.4369, 0.881], ["O", 0.7363, 0.8425, 0.8544], ["O", 0.3069, 0.1597, 0.964], ["O", 0.3585, 0.5289, 0.6911], ["Mg", 0.9834, 0.3215, 0.9394], ["O", 0.593, 0.3467, 0.9115], ["Nb", 0.674, 0.8629, 0.6772], ["O", 0.6676, 0.3441, 0.9644], ["Mg", 0.3372, 0.5042, 0.6496], ["O", 0.2123, 0.6926, 0.6883], ["O", 0.9664, 0.3346, 0.7924], ["O", 0.1755, 0.8288, 0.9665], ["Mg", 0.8394, 0.0075, 0.9459], ["O", 0.5051, 0.4808, 0.8619], ["Mg", 0.4025, 0.7447, 0.7195], ["Nb", 0.6873, 0.5324, 0.659], ["O", 0.8345, 0.6598, 0.9651], ["O", 0.7215, 0.1211, 0.749], ["Mg", 0.0061, 0.663, 0.945], ["O", 0.2073, 0.8324, 0.8574], ["O", 0.5276, 0.5075, 0.9647], ["O", 0.3535, 0.0082, 0.6793], ["O", 0.3459, 0.702, 0.9632], ["Mg", 0.0006, 0.1638, 0.6538], ["Nb", 0.3079, 0.8192, 0.6605], ["Nb", 0.6977, 0.5059, 0.7738], ["O", 0.2458, 0.5669, 0.7416], ["Mg", 0.664, 0.9492, 0.8254], ["O", 0.18, 0.8253, 0.6316], ["Nb", 0.1734, 0.0044, 0.8279], ["Nb", 0.8764, 0.9909, 0.8773], ["O", 0.7076, 0.6862, 0.6828], ["O", 0.8305, 0.3122, 0.9092], ["O", 0.0451, 0.9743, 0.8622], ["O", 0.4217, 0.0234, 0.9106], ["O", 0.8316, 0.724, 0.7606], ["O", 0.6689, 0.8372, 0.6344]]}, "structure_after_r2scan": {"lattice_angstrom": [[9.228, 5.328, 0.0], [-9.228, 5.328, 0.0], [0.0, 0.0, 45.983]], "sites_fractional": [["Si", 0.9982, 0.4972, 0.5951], ["Si", 0.1678, 0.8322, 0.5959], ["Si", 0.0017, 1.0, 0.5978], ["Si", 0.1674, 0.3307, 0.5968], ["Si", 0.3328, 0.6674, 0.5963], ["Si", 0.3358, 0.1669, 0.5957], ["Si", 0.5032, 0.5013, 0.5961], ["Si", 0.6686, 0.834, 0.5979], ["Si", 0.4995, 0.0012, 0.596], ["Si", 0.6675, 0.3349, 0.5945], ["Si", 0.8333, 0.6655, 0.5945], ["Si", 0.8352, 0.1688, 0.5955], ["C", 0.166, 0.6649, 0.5824], ["C", 0.3332, 0.9993, 0.582], ["C", 0.1687, 0.166, 0.5827], ["C", 0.3348, 0.5007, 0.5835], ["C", 0.5012, 0.8341, 0.5836], ["C", 0.5013, 0.3349, 0.582], ["C", 0.6674, 0.6685, 0.5824], ["C", 0.8335, 0.0002, 0.5833], ["C", 0.667, 0.1672, 0.5825], ["C", 0.8338, 0.4997, 0.5813], ["C", 0.0011, 0.8329, 0.5832], ["C", 0.0023, 0.3331, 0.5819], ["Si", 0.1664, 0.6661, 0.5413], ["Si", 0.333, 0.9997, 0.5412], ["Si", 0.1669, 0.1664, 0.5417], ["Si", 0.3335, 0.4999, 0.5417], ["Si", 0.5005, 0.8336, 0.5418], ["Si", 0.5, 0.3338, 0.5411], ["Si", 0.6665, 0.6673, 0.5413], ["Si", 0.8332, 0.9998, 0.5419], ["Si", 0.6665, 0.1664, 0.5412], ["Si", 0.8333, 0.4998, 0.5407], ["Si", 0.0004, 0.8336, 0.5416], ["Si", 0.0006, 0.3331, 0.5412], ["C", 0.1667, 0.5, 0.5276], ["C", 0.3333, 0.8333, 0.5276], ["C", 0.1667, 1.0, 0.5276], ["C", 0.3333, 0.3333, 0.5276], ["C", 0.5, 0.6667, 0.5276], ["C", 0.5, 0.1667, 0.5276], ["C", 0.6667, 0.5, 0.5276], ["C", 0.8333, 0.8333, 0.5276], ["C", 0.6667, 1.0, 0.5276], ["C", 0.8333, 0.3333, 0.5276], ["C", 0.0, 0.6667, 0.5276], ["C", 0.0, 0.1667, 0.5276], ["Si", 0.1667, 0.5, 0.4865], ["Si", 0.3333, 0.8333, 0.4865], ["Si", 0.1667, 1.0, 0.4865], ["Si", 0.3333, 0.3333, 0.4865], ["Si", 0.5, 0.6667, 0.4865], ["Si", 0.5, 0.1667, 0.4865], ["Si", 0.6667, 0.5, 0.4865], ["Si", 0.8333, 0.8333, 0.4865], ["Si", 0.6667, 1.0, 0.4865], ["Si", 0.8333, 0.3333, 0.4865], ["Si", 0.0, 0.6667, 0.4865], ["Si", 0.0, 0.1667, 0.4865], ["C", 0.1667, 0.6667, 0.4727], ["C", 0.3333, 0.0, 0.4727], ["C", 0.1667, 0.1667, 0.4727], ["C", 0.3333, 0.5, 0.4727], ["C", 0.5, 0.8333, 0.4727], ["C", 0.5, 0.3333, 0.4727], ["C", 0.6667, 0.6667, 0.4727], ["C", 0.8333, 0.0, 0.4727], ["C", 0.6667, 0.1667, 0.4727], ["C", 0.8333, 0.5, 0.4727], ["C", 0.0, 0.8333, 0.4727], ["C", 0.0, 0.3333, 0.4727], ["Si", 0.1667, 0.6667, 0.4317], ["Si", 0.3333, 0.0, 0.4317], ["Si", 0.1667, 0.1667, 0.4317], ["Si", 0.3333, 0.5, 0.4317], ["Si", 0.5, 0.8333, 0.4317], ["Si", 0.5, 0.3333, 0.4317], ["Si", 0.6667, 0.6667, 0.4317], ["Si", 0.8333, 0.0, 0.4317], ["Si", 0.6667, 0.1667, 0.4317], ["Si", 0.8333, 0.5, 0.4317], ["Si", 0.0, 0.8333, 0.4317], ["Si", 0.0, 0.3333, 0.4317], ["C", 1.0, 0.5, 0.4181], ["C", 0.1667, 0.8333, 0.4181], ["C", 0.0, 0.0, 0.4181], ["C", 0.1667, 0.3333, 0.4181], ["C", 0.3333, 0.6667, 0.4181], ["C", 0.3333, 0.1667, 0.4181], ["C", 0.5, 0.5, 0.4181], ["C", 0.6667, 0.8333, 0.4181], ["C", 0.5, 1.0, 0.4181], ["C", 0.6667, 0.3333, 0.4181], ["C", 0.8333, 0.6667, 0.4181], ["C", 0.8333, 0.1667, 0.4181], ["Si", 1.0, 0.5, 0.3769], ["Si", 0.1667, 0.8333, 0.3769], ["Si", 0.0, 0.0, 0.3769], ["Si", 0.1667, 0.3333, 0.3769], ["Si", 0.3333, 0.6667, 0.3769], ["Si", 0.3333, 0.1667, 0.3769], ["Si", 0.5, 0.5, 0.3769], ["Si", 0.6667, 0.8333, 0.3769], ["Si", 0.5, 1.0, 0.3769], ["Si", 0.6667, 0.3333, 0.3769], ["Si", 0.8333, 0.6667, 0.3769], ["Si", 0.8333, 0.1667, 0.3769], ["C", 0.1667, 0.6667, 0.3632], ["C", 0.3333, 0.0, 0.3632], ["C", 0.1667, 0.1667, 0.3632], ["C", 0.3333, 0.5, 0.3632], ["C", 0.5, 0.8333, 0.3632], ["C", 0.5, 0.3333, 0.3632], ["C", 0.6667, 0.6667, 0.3632], ["C", 0.8333, 0.0, 0.3632], ["C", 0.6667, 0.1667, 0.3632], ["C", 0.8333, 0.5, 0.3632], ["C", 0.0, 0.8333, 0.3632], ["C", 0.0, 0.3333, 0.3632], ["H", 0.1667, 0.6667, 0.34], ["H", 0.3333, 0.0, 0.34], ["H", 0.1667, 0.1667, 0.34], ["H", 0.3333, 0.5, 0.34], ["H", 0.5, 0.8333, 0.34], ["H", 0.5, 0.3333, 0.34], ["H", 0.6667, 0.6667, 0.34], ["H", 0.8333, 0.0, 0.34], ["H", 0.6667, 0.1667, 0.34], ["H", 0.8333, 0.5, 0.34], ["H", 0.0, 0.8333, 0.34], ["H", 0.0, 0.3333, 0.34], ["Si", 0.0006, 0.4978, 0.9997], ["Si", 0.1677, 0.8337, 0.0023], ["Si", 0.9999, 0.001, 0.001], ["Si", 0.1645, 0.3287, 0.9982], ["Si", 0.3337, 0.6702, 0.9998], ["Si", 0.3265, 0.1648, 0.9989], ["Si", 0.5026, 0.4998, 0.9995], ["Si", 0.6645, 0.8322, 0.9993], ["Si", 0.4991, 0.002, 0.0005], ["Si", 0.6659, 0.3352, 0.0003], ["Si", 0.8317, 0.6652, 0.0007], ["Si", 0.8295, 0.1668, 0.9999], ["C", 0.1663, 0.6655, 0.014], ["C", 0.3332, 0.002, 0.0137], ["C", 0.1653, 0.1667, 0.0143], ["C", 0.333, 0.5003, 0.0112], ["C", 0.4998, 0.8349, 0.0135], ["C", 0.4964, 0.3309, 0.0131], ["C", 0.6663, 0.6672, 0.0137], ["C", 0.8311, 0.9998, 0.0133], ["C", 0.6648, 0.1675, 0.0136], ["C", 0.8341, 0.4999, 0.0139], ["C", 0.9993, 0.8329, 0.0136], ["C", 0.9993, 0.3315, 0.013], ["Si", 0.1665, 0.666, 0.0549], ["Si", 0.3336, 0.001, 0.0549], ["Si", 0.1666, 0.1671, 0.0548], ["Si", 0.3331, 0.4998, 0.0538], ["Si", 0.5, 0.8336, 0.0546], ["Si", 0.4988, 0.3325, 0.0543], ["Si", 0.6666, 0.6667, 0.0547], ["Si", 0.8328, 0.0001, 0.0545], ["Si", 0.6663, 0.1667, 0.0547], ["Si", 0.8335, 0.4998, 0.0547], ["Si", 0.9996, 0.833, 0.0549], ["Si", 0.9999, 0.3327, 0.0543], ["C", 0.1667, 0.5, 0.0683], ["C", 0.3333, 0.8333, 0.0683], ["C", 0.1667, 1.0, 0.0683], ["C", 0.3333, 0.3333, 0.0683], ["C", 0.5, 0.6667, 0.0683], ["C", 0.5, 0.1667, 0.0683], ["C", 0.6667, 0.5, 0.0683], ["C", 0.8333, 0.8333, 0.0683], ["C", 0.6667, 1.0, 0.0683], ["C", 0.8333, 0.3333, 0.0683], ["C", 0.0, 0.6667, 0.0683], ["C", 0.0, 0.1667, 0.0683], ["Si", 0.1667, 0.5, 0.1095], ["Si", 0.3333, 0.8333, 0.1095], ["Si", 0.1667, 1.0, 0.1095], ["Si", 0.3333, 0.3333, 0.1095], ["Si", 0.5, 0.6667, 0.1095], ["Si", 0.5, 0.1667, 0.1095], ["Si", 0.6667, 0.5, 0.1095], ["Si", 0.8333, 0.8333, 0.1095], ["Si", 0.6667, 1.0, 0.1095], ["Si", 0.8333, 0.3333, 0.1095], ["Si", 0.0, 0.6667, 0.1095], ["Si", 0.0, 0.1667, 0.1095], ["C", 0.1667, 0.6667, 0.1232], ["C", 0.3333, 0.0, 0.1232], ["C", 0.1667, 0.1667, 0.1232], ["C", 0.3333, 0.5, 0.1232], ["C", 0.5, 0.8333, 0.1232], ["C", 0.5, 0.3333, 0.1232], ["C", 0.6667, 0.6667, 0.1232], ["C", 0.8333, 0.0, 0.1232], ["C", 0.6667, 0.1667, 0.1232], ["C", 0.8333, 0.5, 0.1232], ["C", 0.0, 0.8333, 0.1232], ["C", 0.0, 0.3333, 0.1232], ["Si", 0.1667, 0.6667, 0.1643], ["Si", 0.3333, 0.0, 0.1643], ["Si", 0.1667, 0.1667, 0.1643], ["Si", 0.3333, 0.5, 0.1643], ["Si", 0.5, 0.8333, 0.1643], ["Si", 0.5, 0.3333, 0.1643], ["Si", 0.6667, 0.6667, 0.1643], ["Si", 0.8333, 0.0, 0.1643], ["Si", 0.6667, 0.1667, 0.1643], ["Si", 0.8333, 0.5, 0.1643], ["Si", 0.0, 0.8333, 0.1643], ["Si", 0.0, 0.3333, 0.1643], ["C", 1.0, 0.5, 0.1778], ["C", 0.1667, 0.8333, 0.1778], ["C", 0.0, 0.0, 0.1778], ["C", 0.1667, 0.3333, 0.1778], ["C", 0.3333, 0.6667, 0.1778], ["C", 0.3333, 0.1667, 0.1778], ["C", 0.5, 0.5, 0.1778], ["C", 0.6667, 0.8333, 0.1778], ["C", 0.5, 1.0, 0.1778], ["C", 0.6667, 0.3333, 0.1778], ["C", 0.8333, 0.6667, 0.1778], ["C", 0.8333, 0.1667, 0.1778], ["Si", 1.0, 0.5, 0.219], ["Si", 0.1667, 0.8333, 0.219], ["Si", 0.0, 0.0, 0.219], ["Si", 0.1667, 0.3333, 0.219], ["Si", 0.3333, 0.6667, 0.219], ["Si", 0.3333, 0.1667, 0.219], ["Si", 0.5, 0.5, 0.219], ["Si", 0.6667, 0.8333, 0.219], ["Si", 0.5, 1.0, 0.219], ["Si", 0.6667, 0.3333, 0.219], ["Si", 0.8333, 0.6667, 0.219], ["Si", 0.8333, 0.1667, 0.219], ["C", 0.1667, 0.6667, 0.2327], ["C", 0.3333, 0.0, 0.2327], ["C", 0.1667, 0.1667, 0.2327], ["C", 0.3333, 0.5, 0.2327], ["C", 0.5, 0.8333, 0.2327], ["C", 0.5, 0.3333, 0.2327], ["C", 0.6667, 0.6667, 0.2327], ["C", 0.8333, 0.0, 0.2327], ["C", 0.6667, 0.1667, 0.2327], ["C", 0.8333, 0.5, 0.2327], ["C", 0.0, 0.8333, 0.2327], ["C", 0.0, 0.3333, 0.2327], ["H", 0.1667, 0.6667, 0.256], ["H", 0.3333, 0.0, 0.256], ["H", 0.1667, 0.1667, 0.256], ["H", 0.3333, 0.5, 0.256], ["H", 0.5, 0.8333, 0.256], ["H", 0.5, 0.3333, 0.256], ["H", 0.6667, 0.6667, 0.256], ["H", 0.8333, 0.0, 0.256], ["H", 0.6667, 0.1667, 0.256], ["H", 0.8333, 0.5, 0.256], ["H", 0.0, 0.8333, 0.256], ["H", 0.0, 0.3333, 0.256], ["Nb", 0.6726, 0.5107, 0.937], ["Nb", 0.3922, 0.8896, 0.8782], ["O", 0.6687, 0.3391, 0.631], ["O", 0.2154, 0.2498, 0.7197], ["Nb", 0.3311, 0.843, 0.9403], ["O", 0.5105, 0.5031, 0.6324], ["O", 0.5181, 0.3412, 0.6787], ["O", 0.0485, 0.7943, 0.8083], ["Mg", 0.6507, 0.1935, 0.9374], ["Nb", 0.4893, 0.1616, 0.6596], ["Nb", 0.3583, 0.7995, 0.7896], ["O", 0.8575, 0.5605, 0.9155], ["O", 0.0084, 0.3288, 0.6795], ["Mg", 0.9281, 0.2601, 0.8332], ["Mg", 0.0692, 0.4922, 0.7714], ["O", 0.9984, 0.0036, 0.9655], ["O", 0.8202, 0.4843, 0.6772], ["O", 0.0409, 0.9486, 0.9116], ["Nb", 0.9494, 0.8854, 0.7786], ["O", 0.8344, 0.0257, 0.6829], ["O", 0.6592, 0.8209, 0.7186], ["O", 0.6649, 0.8365, 0.9639], ["O", 0.6862, 0.5438, 0.8085], ["O", 0.5041, 0.788, 0.8066], ["Mg", 0.4224, 0.388, 0.7118], ["O", 0.9198, 0.1184, 0.8588], ["O", 0.4876, 0.8298, 0.6791], ["O", 0.2962, 0.228, 0.9037], ["O", 0.5455, 0.9633, 0.8552], ["O", 0.4911, 0.0048, 0.9638], ["O", 0.4212, 0.7756, 0.9076], ["O", 0.6747, 0.1952, 0.6748], ["Mg", 0.0491, 0.7922, 0.8851], ["O", 0.8444, 0.1875, 0.6314], ["O", 0.1532, 0.31, 0.9627], ["O", 0.5834, 0.4796, 0.742], ["O", 0.4922, 0.0071, 0.6319], ["O", 0.8623, 0.4441, 0.7639], ["O", 0.6251, 0.274, 0.7872], ["Mg", 0.722, 0.6854, 0.728], ["O", 0.8886, 0.6209, 0.8622], ["Nb", 0.1232, 0.3524, 0.7166], ["Mg", 0.5532, 0.1429, 0.8253], ["Mg", 0.048, 0.631, 0.8332], ["O", 0.361, 0.1711, 0.631], ["O", 0.8177, 0.1658, 0.9638], ["O", 0.3757, 0.1152, 0.8518], ["Nb", 0.4591, 0.2784, 0.8789], ["O", 0.9514, 0.25, 0.7374], ["O", 0.1797, 0.6353, 0.801], ["O", 0.9471, 0.963, 0.744], ["Nb", 0.785, 0.2286, 0.7765], ["O", 0.6564, 0.2978, 0.8601], ["O", 0.9698, 0.4338, 0.8555], ["Mg", 0.5832, 0.7554, 0.925], ["O", 0.1353, 0.0593, 0.798], ["O", 0.73, 0.1311, 0.8148], ["O", 0.0095, 0.4987, 0.9641], ["Mg", 0.7039, 0.6171, 0.8482], ["O", 0.3615, 0.971, 0.8056], ["Mg", 0.8172, 0.031, 0.7288], ["Nb", 0.8589, 0.3415, 0.6596], ["O", 0.9787, 0.4813, 0.6306], ["O", 0.17, 0.7606, 0.9149], ["O", 0.0104, 0.1707, 0.9193], ["O", 0.3741, 0.8002, 0.7508], ["O", 0.8194, 0.9024, 0.7991], ["O", 0.0019, 0.0039, 0.6322], ["Nb", 0.1495, 0.1303, 0.9336], ["O", 0.6267, 0.6102, 0.9118], ["O", 0.1692, 0.3287, 0.6323], ["O", 0.7537, 0.9277, 0.9087], ["O", 0.8134, 0.6434, 0.63], ["O", 0.3292, 0.6682, 0.6325], ["Nb", 0.8272, 0.4212, 0.8813], ["O", 0.7566, 0.8209, 0.8565], ["O", 0.2981, 0.151, 0.9634], ["O", 0.342, 0.5066, 0.694], ["Mg", 0.9887, 0.3259, 0.9413], ["O", 0.5933, 0.3328, 0.9123], ["Nb", 0.6728, 0.8487, 0.6768], ["O", 0.6688, 0.3421, 0.9648], ["Mg", 0.3298, 0.4959, 0.6517], ["O", 0.205, 0.6922, 0.6875], ["O", 0.9768, 0.3138, 0.7936], ["O", 0.1752, 0.8293, 0.9662], ["Mg", 0.8351, 0.0058, 0.9461], ["O", 0.5039, 0.4427, 0.8614], ["Mg", 0.3561, 0.6847, 0.7155], ["Nb", 0.6835, 0.5203, 0.6581], ["O", 0.8327, 0.6563, 0.9647], ["O", 0.6931, 0.069, 0.7548], ["Mg", 0.0052, 0.6612, 0.9449], ["O", 0.2137, 0.8034, 0.857], ["O", 0.528, 0.5043, 0.9642], ["O", 0.3576, 0.002, 0.6799], ["O", 0.3403, 0.6991, 0.9637], ["Mg", 0.9959, 0.1535, 0.653], ["Nb", 0.3083, 0.8147, 0.6598], ["Nb", 0.7012, 0.4768, 0.7737], ["O", 0.1985, 0.5153, 0.7401], ["Mg", 0.6855, 0.9246, 0.826], ["O", 0.1812, 0.8233, 0.6315], ["Nb", 0.1874, 0.9718, 0.8255], ["Nb", 0.8962, 0.9681, 0.8799], ["O", 0.6944, 0.6655, 0.6829], ["O", 0.8367, 0.3041, 0.9109], ["O", 0.0635, 0.9502, 0.8574], ["O", 0.4235, 0.0175, 0.9098], ["O", 0.8418, 0.6879, 0.7611], ["O", 0.6683, 0.8301, 0.6339]]}, "definitions": "The barrier for holes is the channel's valence edge less the insulator's, and that for electrons is the insulator's conduction edge less the channel's. By our own rule, the glass's valence edge passes over one filled level for every 20 anions, which in oxides usually puts it 0.2 to 0.7 eV under the highest, and with nitrogen can put it further. Its conduction edge passes over up to as many empty levels that are spread over fewer than ten atoms.", "run_times": ["r²SCAN and HSE06 on the channel's crystal (8 atoms): 8 s on 16 vCPUs (Intel Xeon).", "melt, quench and vibrations of the glass with PET-MAD, 6 runs (110 atoms): 2,274 to 3,875 s each on 4 vCPUs (AMD EPYC).", "r²SCAN relaxation of the glass in the DFT code, 6 runs (110 atoms): 249 to 923 s each on 16 vCPUs (AMD EPYC, Intel Xeon).", "levels of the glass in the DFT code, once with HSE06 and twice with dielectric-dependent PBE0, 6 runs (110 atoms): 264 to 522 s each on 16 vCPUs (AMD EPYC, Intel Xeon).", "melt and quench of the insulator on the channel with PET-MAD, 10 runs (279 atoms): 679 to 2,061 s each on 16 vCPUs (AMD EPYC, Intel Xeon).", "r²SCAN relaxation of the stack in the DFT code, 10 runs (375 atoms): 231 to 369 s each on 16 vCPUs (AMD EPYC, Intel Xeon)."]}